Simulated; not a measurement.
{"formula": "BaAl(BO3)F2", "space_group": "P-62c", "property": "Seebeck coefficient against doping and temperature", "of": {"carriers": "holes"}, "method": {"name": "Boltzmann equation at a constant relaxation time, on r²SCAN's bands with spin–orbit coupling", "program": "The DFT code and BoltzTraP2 26.3.1", "known_error": "In our only tests with gaps over 1 eV in r²SCAN, on three oxides and TiCoSb, whose gaps reach 2.2 eV, it fell short of all 14 measured coefficients, typically by a third. Our checks add no k-points between the lines that a note describes, so a value can occasionally be off by several times what they show, above all where many bands cross near an edge, as in a supercell."}, "notes": ["Each mass is that of one parabolic band with as many holes and the same conductivity or Seebeck coefficient.", "The values without an axis are for grains of all orientations side by side.", "While one sign of carrier conducts, the coefficient depends on how the relaxation time changes with energy, and not on its length. The second set of values has scattering in proportion to the density of states, which in doped crystals missed measurements by more, nearly always falling short, and sometimes had the wrong sign.", "Doping only moves the Fermi level in the static crystal's bands, which is crude at 10²¹ per cm³. Phonon drag and polarons are left out, and whether the crystal can be so doped or so heated isn't calculated.", "The remaining notes are on the crystal's structure and ground state.", "The gap in r²SCAN is typically 20 to 30% too narrow, by our tests."], "caution": "Some of these results are doubtful; see the notes after them.", "values": {"net_doping_per_cm3": [1e+18, 1e+19, 1e+20, 1e+21], "seebeck_coefficient_microvolt_per_K": {"300 K": [810, 612, 413, 212], "600 K": [848, 649, 451, 250], "900 K": [874, 676, 477, 278]}, "seebeck_coefficient_with_scattering_by_density_of_states_microvolt_per_K": {"300 K": [807, 609, 411, 212], "600 K": [844, 645, 446, 246], "900 K": [866, 668, 469, 269]}, "seebeck_coefficient_by_axis_microvolt_per_K": {"a": {"300 K": [808, 609, 411, 210], "600 K": [840, 642, 443, 242], "900 K": [861, 662, 464, 264]}, "c": {"300 K": [845, 647, 448, 247], "600 K": [925, 727, 529, 331], "900 K": [963, 765, 566, 368]}}, "conductivity_over_relaxation_time_1e18_per_ohm_m_s": {"300 K": [0.0051, 0.051, 0.51, 5.0], "600 K": [0.004, 0.04, 0.4, 3.9], "900 K": [0.0031, 0.031, 0.31, 3.0]}, "conductivity_over_relaxation_time_by_axis_1e18_per_ohm_m_s": {"a": {"300 K": [0.0072, 0.072, 0.72, 7.0], "600 K": [0.0055, 0.055, 0.55, 5.3], "900 K": [0.0041, 0.041, 0.41, 3.9]}, "c": {"300 K": [0.00084, 0.0084, 0.084, 0.87], "600 K": [0.001, 0.01, 0.1, 1.0], "900 K": [0.0012, 0.012, 0.12, 1.2]}}, "fermi_level_below_the_valence_band_top_eV": {"300 K": [-0.19, -0.13, -0.07, 0.0], "600 K": [-0.42, -0.3, -0.18, -0.06], "900 K": [-0.67, -0.49, -0.31, -0.13]}, "conductivity_mass_in_electron_masses": {"300 K": [5.5, 5.5, 5.5, 5.7], "600 K": [7.0, 7.0, 7.0, 7.3], "900 K": [9.0, 9.0, 9.1, 9.4]}, "seebeck_mass_in_electron_masses": {"300 K": [12, 12, 12, 11], "600 K": [7.8, 7.8, 7.7, 7.3], "900 K": [6.3, 6.3, 6.3, 6.1]}, "highest_power_factor_over_relaxation_time_1e10_W_per_m_K2_s": {"300 K": 22, "600 K": 24, "900 K": 23}, "doping_at_that_power_factor_per_cm3": {"300 K": 1e+21, "600 K": 1e+21, "900 K": 1e+21}, "seebeck_coefficient_at_that_power_factor_microvolt_per_K": {"300 K": 212, "600 K": 250, "900 K": 278}, "gap_of_these_bands_eV": 7.2}, "structure": {"cell": {"a": 4.887, "c": 9.372}, "sites": [["Ba", "2a", 0, 0, 0], ["Al", "2c", "1/3", "2/3", 0.25], ["B", "2d", "2/3", "1/3", 0.25], ["O", "6h", 0.3829, 0.0555, 0.25], ["F", "4f", "1/3", "2/3", 0.0538]], "relaxed_in": "r²SCAN", "starting_structure": "a calculated one from the Materials Project"}, "ground_state": {"method": "r²SCAN", "program": "dft", "energy_above_hull_meV_per_atom": 0, "magnetic_order": "none"}, "notes_on_the_results": {"notes": ["The holes are so heavy that they may hop rather than move in bands, which the calculation assumes.", "The bands have a gap of 7.20 eV, against a gap of 7.21 eV without spin–orbit coupling.", "Within 0.3 eV of their top, the valence bands have maxima at H (2 valleys, shared by 3 bands of one spin), at K (2 valleys, in one spin–orbit branch, 0.01 eV lower), at Γ (one valley, 0.14 eV lower), at Γ (one valley, 0.17 eV lower) and further off at other points. Valleys with a barrier of under 15 meV between them count as one. Where the coupling parts the spins, a valley that is named for a point may lie beside it. Where two bands cross, the interpolation can make the crossing look like a valley.", "The sums count the calculated bands' states within 1.2 eV of the band edges, with BoltzTraP2's limit on the Fermi function's argument (fd._FD_XMAX) set to 60. For the second set, our script finds the mean squared velocity at each energy in bins of 0.005 meV, on up to eight randomly shifted k-meshes.", "BoltzTraP2 interpolated the bands from 216 k-points that symmetry leaves distinct, and misses further points near the edges by about 1 meV. The crystal's lattice planes lie up to 9.4 Å apart, so each k-point near a band edge was put on a line of 16 across the zone, at right angles to those planes. As a check, the sums were repeated with lines of half as many, and with a Fourier series that is smoother from one line to the next, each time with other random shifts. That changes the given tables of Seebeck coefficients and conductivities by 5% or less, with a coefficient's size taken as at least 86 μV/K and at most 500.", "The highest power factor is sought among the dopings of 10¹⁷ to 10²¹ per cm³ that give the coefficient the carriers' own sign, and leave the Fermi level within 0.5 eV of the gap. At 300, 600 and 900 K it is still rising at one of those limits."]}, "run_times": {"this_property": ["r²SCAN+SOC single point with band energies, 3 runs (16 atoms, 75 k-points): from 9 s (bands at 3 k-points) to 45 s (bands at 75 k-points) on 16 vCPUs (AMD EPYC), summing to 68 s.", "r²SCAN+SOC single point with band energies (16 atoms, 75 k-points, bands at 150 k-points): 3.7 min on 16 vCPUs (Intel Xeon).", "BoltzTraP2, band interpolation and Boltzmann transport, 3 runs (16 atoms, 28 bands): from 34 s (128 irreducible k-points) to 41 s (216 irreducible k-points) on 4 vCPUs (AMD EPYC), summing to 1.8 min.", "BoltzTraP2, band interpolation and search for valleys (16 atoms, 28 bands, 72 irreducible k-points): 3 s on 4 vCPUs (AMD EPYC).", "Together these used 84 vCPU-minutes."]}}